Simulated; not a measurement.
{"material": "amorphous Ta₀.₉La₀.₁O₁.₇₅N₀.₄₄ on 4H-SiC", "family": "amorphous insulators on GaN and silicon carbide", "design": {"channel": "4H-SiC", "host": "Ta", "guest": "La", "share": 0.1, "nitrogen": 0.2}, "what": "one cell of amorphous Ta₀.₉La₀.₁O₁.₇₅N₀.₄₄", "formula": "La3Ta28N13O55", "method": "Quenched from the melt with the learned potential PET-MAD, which also gave the vibrations, and relaxed with its cell in r²SCAN (our DFT code). The gap with vibrations is from one snapshot, so its difference from the gap at rest is noisy. A gap is at Γ. It passes over one filled level for every 20 anions, and up to as many empty ones that are spread over fewer than ten atoms. The optical permittivity is from r²SCAN in VASP.", "check_against_measurements": {"summary": "Barriers for holes were compared with 18 photoemission values from three groups, mostly of simple oxides on GaN. A change of insulator within one group's values was 0.63 eV off, against 1.03 eV for predicting no change, but among the metal oxides alone it was hardly better than predicting no change. Barriers for electrons failed the same check (1.6 eV off, no better than no change), and oxynitrides, the interface's own dipole and the other properties are unchecked.", "properties": {"barrier for holes": {"bar": "missed, with an error in a change of 0.63 eV, where 0.5 was allowed and predicting no change gives 1.03", "least_change_taken_as_resolved": "0.65 eV"}}, "failed": {"barrier for electrons": "an error in a change of 1.63 eV, against a bar of 0.50 and 1.60 for predicting no change"}}, "known_limit": "Against 12 measured cases on GaN and SiC, ten of this method's conduction edges were within about 0.8 eV, as often high as low. MgO's was about 3 eV too low, and that of an oxide of Al and Ti 1.5 eV too high. So a change in the barrier for electrons between insulators was no better than predicting none.", "caveats": ["By our own rule, a cell is partly crystallised if its cations' strongest Bragg peak is over half a perfect crystal's. Glassy ones have 0.15 to 0.4 of it, and some lie between.", "The hybrid's gaps of these glasses can miss those of real films by about 2 eV either way. Silica's is 9.9 eV against a measured 8.9 (Afanas'ev and Stesmans, 2000), and MgO's barriers on GaN are 2.3 eV for holes and 0.1 for electrons, against a measured 1.2 and 2.8 (Supardan and colleagues, 2019)."], "quench_ps": 13.8, "partly_crystallised": false, "density_g_cm3": 7.006, "optical_permittivity_zz": 4.333, "gap_ev": {"r2scan": 3.149, "hse06": 4.021, "dielectric_dependent_pbe0": 4.62, "dielectric_dependent_pbe0_with_vibrations": 4.303}, "cations": {"La": {"anions_around": 7.333, "median_bond_angstrom": 2.482}, "Ta": {"anions_around": 5.679, "median_bond_angstrom": 1.985}}, "largest_force_left_ev_angstrom": 0.019, "structure_from_learned_potential": {"lattice_angstrom": [[11.567, 0.0, 0.0], [0.0, 11.567, 0.0], [0.0, 0.0, 11.567]], "sites_fractional": [["O", 0.5961, 0.695, 0.1058], ["Ta", 0.0452, 0.7887, 0.8792], ["Ta", 0.823, 0.947, 0.9429], ["O", 0.5811, 0.0534, 0.076], ["N", 0.0783, 0.1589, 0.6753], ["O", 0.9038, 0.7648, 0.3305], ["O", 0.938, 0.2903, 0.1367], ["Ta", 0.5403, 0.386, 0.6314], ["O", 0.7341, 0.3215, 0.0222], ["O", 0.076, 0.905, 0.7508], ["Ta", 0.798, 0.3493, 0.4751], ["O", 0.6724, 0.2883, 0.5987], ["O", 0.1899, 0.8681, 0.5498], ["O", 0.2775, 0.2759, 0.8455], ["N", 0.3193, 0.3205, 0.0908], ["Ta", 0.8959, 0.2891, 0.9714], ["O", 0.5878, 0.0876, 0.4456], ["O", 0.9615, 0.5268, 0.306], ["Ta", 0.5523, 0.9952, 0.7632], ["O", 0.5448, 0.7225, 0.5016], ["O", 0.9232, 0.8531, 0.5959], ["Ta", 0.4164, 0.1912, 0.133], ["O", 0.7251, 0.8679, 0.4964], ["O", 0.4589, 0.4011, 0.7732], ["Ta", 0.201, 0.0024, 0.4531], ["O", 0.2079, 0.0418, 0.8603], ["O", 0.7034, 0.37, 0.3502], ["N", 0.7864, 0.8419, 0.0637], ["Ta", 0.3332, 0.8873, 0.9945], ["O", 0.9437, 0.4304, 0.9276], ["Ta", 0.7861, 0.8825, 0.6802], ["Ta", 0.8191, 0.6808, 0.0258], ["N", 0.8693, 0.035, 0.7584], ["O", 0.3115, 0.5924, 0.1614], ["O", 0.5499, 0.8868, 0.337], ["O", 0.6398, 0.1417, 0.8271], ["O", 0.333, 0.0596, 0.0425], ["Ta", 0.0306, 0.2068, 0.5246], ["O", 0.0111, 0.1858, 0.9173], ["O", 0.4359, 0.9548, 0.8812], ["O", 0.3176, 0.5017, 0.4295], ["Ta", 0.6683, 0.6074, 0.5604], ["Ta", 0.0485, 0.0698, 0.804], ["O", 0.4322, 0.1137, 0.7295], ["O", 0.0316, 0.6625, 0.5136], ["Ta", 0.3857, 0.3825, 0.9269], ["Ta", 0.0108, 0.3773, 0.2539], ["O", 0.4028, 0.2758, 0.3076], ["Ta", 0.7703, 0.1603, 0.7102], ["O", 0.405, 0.7377, 0.9412], ["O", 0.5127, 0.5799, 0.2786], ["Ta", 0.2701, 0.3461, 0.4083], ["O", 0.4997, 0.8883, 0.6508], ["N", 0.528, 0.5086, 0.5228], ["Ta", 0.2255, 0.4628, 0.1151], ["O", 0.5659, 0.2609, 0.1488], ["O", 0.7483, 0.5989, 0.9098], ["N", 0.6753, 0.0202, 0.6381], ["O", 0.8217, 0.2855, 0.8051], ["N", 0.3873, 0.8286, 0.1405], ["Ta", 0.3436, 0.1316, 0.866], ["Ta", 0.4402, 0.6155, 0.4123], ["O", 0.4177, 0.0698, 0.261], ["Ta", 0.6353, 0.1787, 0.0028], ["N", 0.9438, 0.3129, 0.3963], ["La", 0.8573, 0.5169, 0.7714], ["O", 0.9866, 0.9485, 0.9526], ["Ta", 0.9072, 0.6306, 0.4121], ["Ta", 0.388, 0.8934, 0.2908], ["O", 0.7307, 0.7189, 0.666], ["La", 0.7172, 0.7948, 0.2639], ["Ta", 0.4418, 0.1507, 0.4186], ["Ta", 0.4476, 0.6566, 0.0735], ["N", 0.4682, 0.2237, 0.9564], ["O", 0.6799, 0.9102, 0.8371], ["N", 0.1775, 0.363, 0.274], ["O", 0.6609, 0.497, 0.6941], ["Ta", 0.5772, 0.9257, 0.5061], ["O", 0.1888, 0.8238, 0.9617], ["N", 0.055, 0.0685, 0.4435], ["Ta", 0.0675, 0.7839, 0.6233], ["N", 0.0677, 0.6824, 0.7547], ["N", 0.8247, 0.5023, 0.5366], ["O", 0.442, 0.2832, 0.5292], ["O", 0.8647, 0.2105, 0.5749], ["La", 0.6506, 0.4501, 0.1725], ["O", 0.2251, 0.943, 0.3065], ["O", 0.3928, 0.9877, 0.4655], ["O", 0.8705, 0.8127, 0.8272], ["O", 0.7956, 0.1055, 0.9913], ["O", 0.7939, 0.6018, 0.1615], ["O", 0.149, 0.3312, 0.5134], ["O", 0.734, 0.6428, 0.4059], ["O", 0.3556, 0.7539, 0.3752], ["O", 0.2716, 0.1612, 0.4473], ["O", 0.2575, 0.4854, 0.9525], ["O", 0.4839, 0.4998, 0.0157], ["O", 0.0683, 0.4803, 0.1193], ["O", 0.9785, 0.685, 0.9913]]}, "structure_after_r2scan": {"lattice_angstrom": [[12.204, -0.269, -0.159], [-0.269, 11.083, 0.038], [-0.159, 0.038, 11.478]], "sites_fractional": [["O", 0.595, 0.6974, 0.1306], ["Ta", 0.0461, 0.7987, 0.8733], ["Ta", 0.8284, 0.9493, 0.9448], ["O", 0.6167, 0.0264, 0.087], ["N", 0.0567, 0.1897, 0.6852], ["O", 0.8871, 0.7871, 0.2901], ["O", 0.9268, 0.297, 0.1455], ["Ta", 0.5573, 0.3838, 0.6406], ["O", 0.7268, 0.317, 0.0321], ["O", 0.0625, 0.9213, 0.7458], ["Ta", 0.8, 0.3437, 0.4689], ["O", 0.681, 0.2875, 0.6011], ["O", 0.179, 0.8615, 0.5564], ["O", 0.3071, 0.2709, 0.8264], ["N", 0.3196, 0.3051, 0.0862], ["Ta", 0.8846, 0.2945, 0.9817], ["O", 0.576, 0.0878, 0.4453], ["O", 0.9933, 0.5458, 0.3018], ["Ta", 0.5614, 0.9818, 0.7683], ["O", 0.5536, 0.7233, 0.4916], ["O", 0.9111, 0.889, 0.5878], ["Ta", 0.4119, 0.1813, 0.1289], ["O", 0.7186, 0.8908, 0.454], ["O", 0.4857, 0.4066, 0.7852], ["Ta", 0.2025, 0.9992, 0.4574], ["O", 0.2035, 0.0623, 0.8461], ["O", 0.7043, 0.3455, 0.3444], ["N", 0.8016, 0.8342, 0.0643], ["Ta", 0.3391, 0.8613, 0.9906], ["O", 0.918, 0.4522, 0.9476], ["Ta", 0.795, 0.8937, 0.6881], ["Ta", 0.8429, 0.6694, 0.0497], ["N", 0.8688, 0.0484, 0.7701], ["O", 0.3087, 0.5764, 0.1629], ["O", 0.5297, 0.8869, 0.3344], ["O", 0.6426, 0.1409, 0.8322], ["O", 0.3358, 0.0409, 0.0339], ["Ta", 0.0236, 0.2128, 0.5227], ["O", 0.0048, 0.2063, 0.9283], ["O", 0.4403, 0.9408, 0.8822], ["O", 0.3214, 0.4946, 0.4472], ["Ta", 0.6783, 0.609, 0.542], ["Ta", 0.0464, 0.0916, 0.813], ["O", 0.4427, 0.0961, 0.7285], ["O", 0.983, 0.6955, 0.4905], ["Ta", 0.3978, 0.3758, 0.9232], ["Ta", 0.0161, 0.3882, 0.2537], ["O", 0.3973, 0.284, 0.3216], ["Ta", 0.7694, 0.1689, 0.7118], ["O", 0.4099, 0.7155, 0.9529], ["O", 0.4923, 0.5668, 0.2751], ["Ta", 0.2616, 0.341, 0.4037], ["O", 0.5132, 0.8752, 0.6511], ["N", 0.5399, 0.5012, 0.5199], ["Ta", 0.2263, 0.4477, 0.1019], ["O", 0.5597, 0.2457, 0.1532], ["O", 0.7544, 0.6059, 0.9353], ["N", 0.6804, 0.0152, 0.6438], ["O", 0.8184, 0.2987, 0.8098], ["N", 0.3793, 0.8152, 0.1472], ["Ta", 0.3534, 0.1134, 0.8578], ["Ta", 0.4431, 0.6055, 0.4179], ["O", 0.4058, 0.0665, 0.2623], ["Ta", 0.6345, 0.1687, 0.0106], ["N", 0.942, 0.3174, 0.3952], ["La", 0.8536, 0.5412, 0.7775], ["O", 0.9881, 0.9517, 0.9515], ["Ta", 0.8846, 0.6446, 0.3649], ["Ta", 0.3738, 0.8854, 0.299], ["O", 0.7357, 0.7306, 0.6476], ["La", 0.7004, 0.8497, 0.2435], ["Ta", 0.4378, 0.1529, 0.4284], ["Ta", 0.4526, 0.6453, 0.0983], ["N", 0.4724, 0.2073, 0.9595], ["O", 0.6858, 0.9063, 0.8485], ["N", 0.1741, 0.3562, 0.2672], ["O", 0.6759, 0.5045, 0.6887], ["Ta", 0.5826, 0.9192, 0.4998], ["O", 0.195, 0.8153, 0.9393], ["N", 0.0661, 0.0691, 0.4529], ["Ta", 0.0408, 0.7989, 0.6108], ["N", 0.037, 0.6894, 0.741], ["N", 0.8156, 0.5086, 0.516], ["O", 0.4613, 0.2688, 0.5521], ["O", 0.8617, 0.2065, 0.573], ["La", 0.6471, 0.4483, 0.1811], ["O", 0.2194, 0.932, 0.3121], ["O", 0.3818, 0.9837, 0.4695], ["O", 0.8687, 0.8143, 0.8249], ["O", 0.7996, 0.1112, 0.9947], ["O", 0.8117, 0.5772, 0.1854], ["O", 0.1454, 0.3299, 0.508], ["O", 0.7236, 0.6535, 0.3808], ["O", 0.3536, 0.7413, 0.3892], ["O", 0.2762, 0.1654, 0.4609], ["O", 0.2755, 0.4768, 0.9438], ["O", 0.4895, 0.49, 0.0333], ["O", 0.0779, 0.4691, 0.1041], ["O", 0.9861, 0.6929, 0.9914]]}, "run_times": ["r²SCAN and HSE06 on the channel's crystal in our DFT code (8 atoms): 8 s on 16 vCPUs (Intel Xeon).", "melt, quench and vibrations of the glass with PET-MAD, 6 runs (99 atoms): 1,148 to 2,768 s each on 4 vCPUs (AMD EPYC, Intel Xeon).", "r²SCAN relaxation of the glass in our DFT code, 6 runs (99 atoms): 206 to 653 s each on 16 vCPUs (AMD EPYC, Intel Xeon).", "levels of the glass in our DFT code, once with HSE06 and twice with dielectric-dependent PBE0, 6 runs (99 atoms): 255 to 843 s each on 16 vCPUs (AMD EPYC).", "melt and quench of the insulator on the channel with PET-MAD, 10 runs (271 atoms): 678 to 1,965 s each on 16 vCPUs (AMD EPYC, Intel Xeon).", "r²SCAN relaxation of the stack in our DFT code, 10 runs (367 atoms): 216 to 543 s each on 16 vCPUs (AMD EPYC, Intel Xeon)."]}